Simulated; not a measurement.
{"material": "amorphous SiO₂/largely crystalline HfO₂ with an oxide layer of 75% Ba and 25% Po", "family": "dipole layers between amorphous silica and largely crystalline hafnia", "design": {"dopant": "Ba", "codopant": "Po", "share": 25}, "added_cations_1e14_per_cm2": {"Ba": 5.44, "Po": 1.81}, "method": "Learned potentials made this structure. NEP89 quenched the two films, and PET-MAD relaxed them, and then, with every mass set to 25 u, melted the middle of the stack at 5000 K, held it at 3200 K for 4.5 ps, cooled it to 1400 K in 9 ps and then to 100 K, and relaxed it. r²SCAN at 500 eV (PAW, Γ point, dipole correction) then relaxed it for up to 12 steps, towards 0.12 eV/Å. Atoms tagged 0 stayed where the potentials put them, and those tagged 2 moved as one body. The undoped stacks' and crystalline oxides' values were calculated beforehand in the DFT code, with the same PAW files. A threshold shift is the vacuum step of a blank, which is the same stack with a layer of HfO₂, less this stack's.", "check_against_measurements": "This method missed its check: for six elements, differences between mean shifts were 0.32 V off, where 0.25 was allowed and predicting no change gives 0.44. That supports a large change's direction, and not its size. The other quantities are unchecked. No measured shift was compared for Ba. No measured shift was compared for Po.", "limits": "There is no silicon channel, gate metal or fixed charge, and the layer was put at the interface by hand. The potentials have no explicit long-range electrostatics. PET-MAD's energies favour large dipoles more than r²SCAN's do, so it probably exaggerates differences between layers. The slab's free faces can set its gap. The melt's height is fixed by an assumed volume for each oxide, which the added thickness mostly repeats.", "note": "This is one small glass. Its step scatters from glass to glass by 0.6 to 1.2 V, depending on the layer, so only the mean of many is a prediction. A state's shares are as the DFT code divides it among the atoms, and another division would give other shares.", "zero_of_the_shifts": "The blank only adds HfO₂ to HfO₂, which should shift nothing, yet its vacuum step lies 0.26 ± 0.05 V from that of the stack with no layer, for an unknown cause. So the zero of these shifts is unsure by about that much, and those from the blank were mostly more negative than the measured ones.", "threshold_shift_of_all_cells_V": {"mean": -1.208, "standard_error": 0.083, "cells": 128, "mean_from_the_stack_with_no_layer": -0.944}, "r2SCAN": {"vacuum_step_hafnia_less_silica_eV": -0.232, "slab_gap_eV": 3.158, "highest_filled_state_shares": {"O": 0.95, "Si": 0.01, "Hf": 0.04, "Ba": 0.01, "Po": 0.0}, "lowest_empty_state_shares": {"O": 0.5, "Si": 0.02, "Hf": 0.02, "Ba": 0.06, "Po": 0.4}, "threshold_shift_V": -0.734, "largest_force_left_eV_per_angstrom": 0.604, "dopants": {"Ba": {"effective_coordination_number": 5.6, "oxygen_bond_angstrom": 2.673, "share_of_its_oxygens_on_Si": 0.59, "share_of_its_oxygens_on_Hf": 0.44}, "Po": {"effective_coordination_number": 3.76, "oxygen_bond_angstrom": 2.09, "share_of_its_oxygens_on_Si": 0.5, "share_of_its_oxygens_on_Hf": 0.5}}, "Si_O_Si_bridges": 42, "oxygens_on_one_Si": 12, "O_O_bonds": 0}, "HSE06_on_that_structure": {"vacuum_step_hafnia_less_silica_eV": -0.312, "slab_gap_eV": 4.149}, "structure_from_the_learned_potentials": {"cell_angstrom": [10.5, 10.5, 29.0], "elements": "O Si Si Si O O O Si O O O O O O O Si O O Si Si O O Si O O Si O O Si O Si O Si O Si O O O Si O O O O O Si Si O O O Si O O O O Si O O Si O O O O O Si O Si O Si Si Si O O O O Hf O O O Hf Hf O Hf O Hf Hf O O Hf O O O O Hf O O O O Hf Hf O O O Hf O O Hf O O O O Hf O Hf Hf O O Hf Hf Hf O O O O O O O O O Hf O O Hf Hf Hf Hf O O O O Hf O O O O O O O O Ba O Ba Po O O O O O Ba Ba Po Ba Ba", "tags": "000101011001010100111011011100010111100000010000100101010111101011000101121212111112222212121112122222221121222112121211212212111121221211222111111111111111111111", "positions_angstrom": [[7.743, 0.365, 5.346], [9.655, 6.299, 7.964], [7.18, 1.645, 6.221], [8.494, 6.076, 10.738], [1.966, 5.513, 5.548], [2.763, 3.91, 9.508], [10.245, 7.582, 7.179], [2.473, 9.543, 10.133], [9.549, 0.742, 10.172], [6.762, 8.245, 5.151], [7.498, 1.3, 7.799], [10.018, 1.474, 13.357], [8.402, 5.485, 7.314], [3.952, 9.792, 10.876], [0.429, 5.288, 7.886], [9.715, 10.421, 13.368], [3.124, 0.401, 6.572], [3.268, 7.054, 7.31], [1.578, 8.441, 12.54], [1.754, 3.904, 10.824], [7.053, 6.876, 10.881], [9.973, 4.476, 5.594], [5.521, 6.37, 10.953], [4.789, 7.225, 12.123], [5.882, 6.712, 7.138], [0.265, 5.804, 12.512], [9.353, 6.564, 12.098], [7.249, 10.075, 9.896], [1.796, 0.036, 7.442], [5.55, 1.588, 6.021], [4.544, 6.226, 7.896], [1.796, 8.299, 10.921], [3.195, 3.532, 7.988], [9.25, 6.725, 9.45], [10.192, 9.558, 16.239], [8.595, 2.237, 18.038], [0.026, 4.702, 13.637], [1.057, 1.199, 8.336], [6.973, 10.341, 8.348], [4.412, 6.795, 5.012], [4.245, 4.676, 7.514], [9.366, 8.758, 5.16], [4.045, 2.17, 8.097], [5.34, 4.871, 11.698], [7.913, 9.271, 5.74], [8.308, 4.665, 5.916], [7.144, 5.593, 5.113], [2.264, 9.379, 8.487], [2.711, 3.603, 12.078], [2.872, 6.86, 5.732], [5.365, 10.351, 7.99], [4.784, 6.391, 9.496], [7.734, 9.245, 7.389], [1.681, 0.384, 10.619], [6.051, 6.814, 5.527], [0.639, 2.776, 10.482], [7.751, 3.126, 5.89], [8.147, 0.435, 10.978], [2.938, 8.994, 13.222], [4.83, 6.424, 14.934], [1.271, 6.961, 13.12], [1.903, 3.441, 6.976], [8.281, 4.526, 10.792], [0.908, 4.65, 6.453], [0.951, 5.28, 11.116], [4.025, 10.011, 12.562], [0.64, 10.018, 6.471], [0.274, 8.526, 5.98], [4.538, 0.976, 7.139], [0.541, 1.284, 9.891], [1.712, 7.989, 5.342], [0.458, 9.512, 12.876], [3.608, 7.417, 19.643], [2.125, 5.716, 22.167], [9.876, 2.156, 19.763], [10.098, 2.221, 21.96], [8.824, 3.872, 20.027], [2.126, 9.217, 22.17], [4.781, 2.314, 19.858], [4.72, 5.854, 19.916], [3.254, 4.583, 17.096], [9.961, 5.731, 19.776], [8.813, 7.631, 19.429], [3.592, 9.215, 23.567], [6.256, 0.472, 22.465], [7.371, 2.224, 22.168], [4.844, 5.722, 21.983], [6.256, 7.47, 22.466], [6.077, 2.076, 18.375], [4.887, 0.469, 23.94], [0.925, 9.182, 18.487], [7.702, 3.972, 23.984], [10.031, 9.168, 19.827], [6.089, 3.993, 20.204], [0.823, 3.963, 20.336], [7.369, 9.222, 22.17], [0.742, 5.471, 18.213], [3.592, 2.215, 23.567], [8.848, 2.22, 23.548], [10.141, 7.471, 23.915], [7.7, 0.473, 23.983], [10.097, 5.72, 21.96], [3.591, 5.716, 23.565], [4.843, 9.221, 21.984], [3.147, 2.017, 18.791], [4.851, 9.134, 19.795], [2.444, 7.465, 23.984], [6.766, 3.992, 16.493], [2.444, 3.966, 23.983], [4.887, 7.467, 23.941], [1.012, 0.466, 22.448], [6.741, 0.366, 16.068], [2.038, 3.858, 18.644], [1.012, 3.965, 22.446], [5.596, 0.482, 20.393], [2.443, 0.465, 23.988], [7.378, 3.76, 18.496], [8.848, 5.719, 23.548], [1.827, 0.469, 18.286], [3.515, 9.885, 18.548], [10.142, 3.967, 23.916], [0.607, 7.393, 20.419], [10.139, 0.47, 23.916], [4.887, 3.969, 23.942], [0.732, 2.332, 18.207], [4.844, 2.222, 21.984], [5.618, 5.943, 18.046], [8.721, 0.373, 19.793], [5.038, 4.89, 16.25], [3.56, 4.209, 19.933], [2.126, 2.214, 22.17], [7.247, 7.315, 18.163], [1.011, 7.467, 22.446], [8.848, 9.22, 23.548], [7.477, 0.465, 18.006], [7.371, 5.721, 22.169], [9.29, 9.851, 14.825], [5.417, 9.887, 13.428], [7.702, 7.47, 23.982], [6.256, 3.971, 22.466], [10.097, 9.22, 21.96], [8.396, 5.536, 18.271], [0.848, 0.566, 20.23], [7.604, 7.275, 16.28], [3.72, 1.073, 12.818], [3.811, 1.041, 15.777], [0.928, 0.163, 16.366], [0.219, 8.047, 16.066], [8.289, 3.4, 12.961], [7.263, 1.67, 11.441], [4.844, 2.335, 10.852], [3.924, 5.481, 13.242], [6.378, 9.205, 18.421], [8.496, 10.017, 12.304], [6.114, 7.394, 20.323], [9.048, 9.786, 17.404], [4.584, 3.862, 14.427], [2.448, 7.571, 17.309], [7.112, 8.101, 13.992], [5.444, 1.228, 14.768], [1.827, 2.149, 14.391], [9.714, 5.752, 16.057]]}, "structure_after_r2SCAN": {"cell_angstrom": [10.5, 10.5, 29.0], "elements": "O Si Si Si O O O Si O O O O O O O Si O O Si Si O O Si O O Si O O Si O Si O Si O Si O O O Si O O O O O Si Si O O O Si O O O O Si O O Si O O O O O Si O Si O Si Si Si O O O O Hf O O O Hf Hf O Hf O Hf Hf O O Hf O O O O Hf O O O O Hf Hf O O O Hf O O Hf O O O O Hf O Hf Hf O O Hf Hf Hf O O O O O O O O O Hf O O Hf Hf Hf Hf O O O O Hf O O O O O O O O Ba O Ba Po O O O O O Ba Ba Po Ba Ba", "tags": "000101011001010100111011011100010111100000010000100101010111101011000101121212111112222212121112122222221121222112121211212212111121221211222111111111111111111111", "positions_angstrom": [[7.743, 0.365, 5.346], [9.655, 6.299, 7.964], [7.18, 1.645, 6.221], [8.465, 6.0, 10.709], [1.966, 5.513, 5.548], [2.766, 3.853, 9.499], [10.245, 7.582, 7.179], [2.444, 9.476, 10.134], [9.487, 0.689, 10.1], [6.762, 8.245, 5.151], [7.498, 1.3, 7.799], [9.794, 1.229, 13.292], [8.402, 5.485, 7.314], [3.886, 9.766, 10.926], [0.429, 5.288, 7.886], [9.595, 10.156, 13.246], [3.124, 0.401, 6.572], [3.268, 7.054, 7.31], [1.539, 8.265, 12.484], [1.733, 3.84, 10.77], [7.052, 6.84, 10.838], [9.973, 4.476, 5.594], [5.514, 6.372, 10.857], [4.818, 7.129, 12.111], [5.882, 6.712, 7.138], [0.252, 5.64, 12.315], [9.353, 6.46, 12.053], [7.188, 10.014, 9.874], [1.796, 0.036, 7.442], [5.55, 1.588, 6.021], [4.544, 6.226, 7.896], [1.817, 8.176, 10.866], [3.195, 3.532, 7.988], [9.237, 6.693, 9.446], [10.222, 9.072, 15.886], [8.777, 1.596, 17.588], [0.066, 4.38, 13.273], [1.057, 1.199, 8.336], [6.973, 10.341, 8.348], [4.412, 6.795, 5.012], [4.245, 4.676, 7.514], [9.366, 8.758, 5.16], [4.045, 2.17, 8.097], [5.238, 4.828, 11.358], [7.913, 9.271, 5.74], [8.308, 4.665, 5.916], [7.144, 5.593, 5.113], [2.264, 9.379, 8.487], [2.679, 3.588, 12.046], [2.872, 6.86, 5.732], [5.365, 10.351, 7.99], [4.742, 6.554, 9.449], [7.734, 9.245, 7.389], [1.575, 0.264, 10.614], [6.051, 6.814, 5.527], [0.635, 2.685, 10.495], [7.751, 3.126, 5.89], [8.111, 0.345, 10.941], [2.875, 8.825, 13.214], [4.767, 6.282, 14.809], [1.275, 6.748, 12.998], [1.903, 3.441, 6.976], [8.248, 4.456, 10.79], [0.908, 4.65, 6.453], [0.947, 5.241, 10.898], [3.852, 9.993, 12.619], [0.64, 10.018, 6.471], [0.274, 8.526, 5.98], [4.538, 0.976, 7.139], [0.493, 1.213, 9.88], [1.712, 7.989, 5.342], [0.407, 9.344, 12.754], [4.011, 6.792, 18.897], [2.521, 5.157, 21.55], [10.227, 1.606, 19.168], [10.494, 1.662, 21.344], [9.196, 3.328, 19.423], [2.522, 8.658, 21.553], [5.08, 1.809, 19.273], [5.077, 5.238, 19.355], [3.826, 3.938, 16.53], [10.394, 5.201, 19.189], [9.192, 7.049, 19.022], [3.988, 8.656, 22.951], [6.652, -0.086, 21.849], [7.767, 1.665, 21.551], [5.24, 5.163, 21.366], [6.652, 6.911, 21.849], [6.199, 1.683, 17.613], [5.283, -0.09, 23.323], [1.235, 8.738, 17.787], [8.098, 3.414, 23.367], [10.405, 8.664, 19.207], [6.465, 3.394, 19.648], [1.208, 3.424, 19.712], [7.765, 8.663, 21.554], [1.152, 4.939, 17.566], [3.988, 1.656, 22.951], [9.244, 1.662, 22.931], [10.537, 6.912, 23.298], [8.096, -0.086, 23.366], [10.493, 5.161, 21.344], [3.986, 5.157, 22.948], [5.239, 8.662, 21.368], [3.378, 1.464, 18.406], [5.102, 8.515, 19.223], [2.84, 6.906, 23.367], [7.261, 3.551, 15.816], [2.84, 3.407, 23.366], [5.283, 6.908, 23.324], [1.408, -0.093, 21.832], [6.621, -0.354, 15.886], [2.398, 3.325, 18.03], [1.408, 3.407, 21.829], [6.17, -0.034, 19.602], [2.839, -0.094, 23.372], [7.725, 3.292, 17.921], [9.244, 5.161, 22.931], [2.185, -0.01, 17.524], [3.809, 9.349, 18.069], [10.538, 3.408, 23.3], [1.058, 6.864, 19.764], [10.535, -0.089, 23.299], [5.283, 3.41, 23.325], [1.05, 1.877, 17.521], [5.24, 1.664, 21.368], [6.175, 5.172, 17.664], [9.043, -0.156, 19.392], [5.566, 4.624, 15.761], [3.916, 3.642, 19.374], [2.522, 1.655, 21.553], [7.603, 6.769, 17.797], [1.407, 6.908, 21.829], [9.243, 8.661, 22.931], [7.582, -0.081, 17.875], [7.766, 5.162, 21.552], [9.139, 9.433, 14.623], [5.236, 9.945, 13.522], [8.098, 6.911, 23.366], [6.652, 3.412, 21.85], [10.493, 8.661, 21.344], [8.821, 5.018, 17.757], [1.18, 0.034, 19.576], [7.581, 6.554, 15.831], [3.416, 1.011, 12.839], [3.427, 0.387, 15.82], [0.823, -0.215, 15.831], [0.317, 7.616, 15.559], [8.063, 3.276, 13.067], [7.247, 1.574, 11.435], [4.8, 2.214, 10.979], [3.991, 5.318, 13.049], [6.596, 8.546, 17.905], [8.421, 9.795, 12.147], [6.47, 6.795, 19.742], [9.154, 9.08, 17.169], [5.221, 3.834, 13.797], [2.666, 7.026, 16.692], [6.934, 8.026, 13.916], [5.243, 0.843, 15.145], [1.521, 1.889, 14.273], [9.869, 5.386, 15.525]]}, "run_times": ["melt and quench of 2 cells with the learned potential PET-MAD, 64 runs (162 atoms): 1,970 to 12,846 s each on 4 vCPUs (AMD EPYC, Intel Xeon).", "r²SCAN relaxation, 128 runs (162 atoms): 371 to 2,532 s each on 16 vCPUs (AMD EPYC, Intel Xeon).", "HSE06 single point, 4 runs (162 atoms): 584 to 1,464 s each on 16 vCPUs (AMD EPYC, Intel Xeon)."]}